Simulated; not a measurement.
{"formula": "Zr5AlPb2", "space_group": "I4/mcm", "property": "vacancy", "of": {"defect": "Pb vacancy", "charge": 0}, "method": {"name": "r²SCAN supercell, relaxed in a fixed cell", "program": "dft", "known_error": "In 25 pure metals the vacancy's energy was 0.3 eV from the measured one on average and up to 1.1 eV off; no alloy or metallic compound was checked, and of magnetic compounds only two oxides, whose O vacancies were 0.3 and 0.9 eV too high."}, "notes": ["It is in a ferromagnetic supercell of 48 atoms that repeats every 11.3 Å.", "In the compound the chemical potential of Pb is at most its element's, and wherever it is lower, the vacancy costs less by as much.", "The values leave out spin–orbit coupling."], "caution": "The crystal's structure or ground state is in some doubt; see the notes after the results.", "values": {"formation_energy_with_its_atom_put_in_its_element_eV": 3.21, "the_same_with_no_atom_moved_eV": 3.53, "element_as": "fcc Pb (space group Fm-3m)", "change_of_net_moment_muB": -0.5}, "structure": {"cell": {"a": 11.329, "c": 5.573}, "sites": [["Zr", "4b", 0, 0.5, 0.25], ["Zr", "16k", 0.0756, 0.2122, 0], ["Al", "4a", 0, 0, 0.25], ["Pb", "8h", 0.1645, 0.6645, 0]], "relaxed_in": "r²SCAN", "starting_structure": "a calculated one from the Materials Cloud three-dimensional crystals database, as copied in the data set Massive Atomic Diversity"}, "ground_state": {"method": "r²SCAN", "program": "dft", "energy_above_hull_meV_per_atom": 0, "magnetic_order": "ferromagnetic", "kind_of_order_is_decided_in_this_method": false}, "notes_on_the_results": {"notes": ["Relaxing moves the nearest atoms: 10 Zr by between 0.31 Å inwards and 0.02 Å outwards.", "A learned potential (PET-OMat) gave DFT its first guess, and found no other low minimum by pushing the atoms around this vacancy. DFT also started from the undistorted crystal, and that gave the form that counts. Also relaxed: the same site from its first guess, 0.07 eV higher (its largest move is Zr's 0.41 Å).", "The remaining notes are on the crystal's structure and ground state.", "The magnetic order is undecided, since the lowest states are too close to rank with confidence. DFT often gives a metal weak moments that the real one lacks, so this one's may not be real."]}, "run_times": {"this_property": ["The learned potential PET-OMat, relaxations of a supercell with a vacancy (47 atoms, 1 defect position): 40 s on 16 vCPUs (AMD EPYC).", "r²SCAN relaxation in a fixed cell, 3 runs (16 k-points, spin-polarised): from 1.7 min (48 atoms, 4 steps) to 4.2 min (47 atoms, 7 steps) on 16 vCPUs (AMD EPYC), summing to 8.2 min.", "r²SCAN single point, 5 runs (spin-polarised): from 29 s (16 atoms, 375 k-points) to 4.0 min (47 atoms, 5×5×5 k-mesh) on 16 vCPUs (AMD EPYC), summing to 11 min.", "r²SCAN single point (16 atoms, 48 k-points, spin-polarised): 30 s on 4 vCPUs (AMD EPYC).", "Together these used 5.2 vCPU-hours.", "Its runs, timed or not, include those on the perfect crystal, but not any shared ones behind its element's energy."]}}